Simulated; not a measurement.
{"formula": "SrThS3", "space_group": "Pnma", "property": "effective masses", "method": {"name": "r²SCAN+rVV10 without spin–orbit coupling or phonons, as the bare bands' conductivity masses, averaged over each edge's carriers at 300 K", "program": "The DFT code and BoltzTraP2 26.3.1", "known_error": "We have no test on the bands of thorium, whose masses depend strongly on the functional."}, "notes": ["A carrier's mass is the harmonic mean over directions.", "The distance to the next band is the least at one k-point, among the states within 0.1 eV of the edge.", "In reality an actinide's 5f bands are much changed by spin–orbit coupling and by correlation, which are left out, so the figures for any edge that is made of them are only a rough guide.", "The remaining notes are on the crystal's structure and ground state.", "The gap in r²SCAN+rVV10 is typically 20 to 30% too narrow, by our tests."], "structure": {"cell": {"a": 7.587, "b": 4.199, "c": 15.846}, "sites": [["Sr", "4c", 0.1297, 0.25, 0.2081], ["Th", "4c", 0.2597, 0.25, 0.9551], ["S", "4c", 0.013, 0.25, 0.4037], ["S", "4c", 0.1612, 0.25, 0.7883], ["S", "4c", 0.3706, 0.25, 0.5566]], "relaxed_in": "r²SCAN+rVV10", "starting_structure": "a calculated one from the Alexandria database"}, "values": {"electron_mass_mₑ": 1.2, "electron_masses_by_direction_mₑ": {"along c": 0.9, "along b": 1.0, "along a": 2.1}, "electron_density_of_states_mass_mₑ": 1.2, "effective_density_of_conduction_states_at_300_K_per_cm3": 3.1e+19, "conduction_bottom_at": "Γ", "distance_to_the_next_conduction_band_eV": 0.11, "hole_mass_mₑ": 1.1, "hole_masses_by_direction_mₑ": {"along a": 0.68, "along c": 1.4, "along b": 1.6}, "hole_density_of_states_mass_mₑ": 1.1, "effective_density_of_valence_states_at_300_K_per_cm3": 2.8e+19, "valence_top_at": "Γ", "distance_to_the_next_valence_band_eV": 0.04}, "ground_state": {"method": "r²SCAN+rVV10", "program": "dft", "energy_above_hull_meV_per_atom": 25, "magnetic_order": "none"}, "run_times": {"this_property": ["r²SCAN+rVV10 single point with band energies, 6 runs (20 atoms, 24 k-points): from 9 s (bands at 32 k-points) to 82 s (bands at 320 k-points) on 16 vCPUs (Intel Xeon), summing to 3.8 min.", "BoltzTraP2, band interpolation and Boltzmann transport (20 atoms, 8 bands, 396 irreducible k-points): 8 s on 4 vCPUs (Intel Xeon).", "Together these used 62 vCPU-minutes."]}}